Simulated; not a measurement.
{"formula": "Ba4PN", "space_group": "P2/m", "property": "one free layer's structure and bands, and the energy to peel it off the crystal", "method": {"name": "r²SCAN+rVV10", "program": "dft", "known_error": "In our tests its exfoliation energies lay within the wide scatter of measurements for three crystals and 35% under the one measurement for a fourth, and of gapless layers only graphene has been compared, whose work function it put 0.3 eV too low."}, "notes": ["The layer's values leave out spin–orbit coupling.", "The layer was relaxed with about 14 Å of vacuum between its images, keeping its symmetry, and wasn't tested for distortions or unstable vibrations. Its cell is converged to about 0.3% by its stress, with any steps made between relaxations in fixed cells.", "The space group and the ground state are the bulk crystal's, as are the sizes of the errors in the later notes, though their warnings about the method hold for the layer too."], "caution": "Some of these results are doubtful; see the notes after them.", "values": {"exfoliation_energy_meV_per_Å2": 41.7, "exfoliation_energy_meV_per_atom": 224, "layer_band_gap_eV": 0.0, "layer_states_at_fermi_level_per_eV_per_atom": 1.19, "layer_work_function_eV": 3.07, "layer_magnetic_order": "none", "layer_thickness_between_outermost_nuclei_Å": 3.26, "layer_strain_when_freed_percent": {"least": -0.8, "greatest": 0.5}, "layer_spacing_in_the_crystal_Å": 7.81, "shortest_contact_between_layers_Å": 5.16}, "structure": {"free_layer": {"layer_group_in_its_standard_setting": "p2/m11", "cell": {"a": 4.251, "b": 7.567, "gamma": 90.0}, "columns": ["element", "x", "y", "height_Å"], "atoms": [["Ba", 0.5, 0.7929, -1.629], ["Ba", 0.0, 0.355, -1.509], ["Ba", 0.0, 0.645, 1.509], ["Ba", 0.5, 0.2071, 1.629], ["P", 0.0, 0.0, 0.0], ["N", 0.5, 0.5, 0.0]], "relaxed_in": "r²SCAN+rVV10"}, "bulk_crystal": {"cell": {"a": 7.528, "b": 4.287, "c": 7.829, "beta": 93.39}, "sites": [["Ba", "2m", 0.3452, 0, 0.8043], ["Ba", "2n", 0.2158, 0.5, 0.2099], ["P", "1a", 0, 0, 0], ["N", "1e", 0.5, 0.5, 0]], "relaxed_in": "r²SCAN+rVV10", "starting_structure": "a calculated one from the Alexandria database"}}, "ground_state": {"method": "r²SCAN+rVV10", "program": "dft", "energy_above_hull_meV_per_atom": 81, "magnetic_order": "none"}, "notes_on_the_results": {"notes": ["Those differ slightly, which adds to the error of any difference between the runs, and can by itself fail a check.", "The shortest contact between the crystal's layers is Ba–Ba, which may be partly a chemical bond, unlike those in the van der Waals crystals of our tests."]}, "run_times": {"this_property": ["r²SCAN+rVV10 single point, 7 runs (6 atoms, 936 k-points): 12 to 25 s each on 16 vCPUs, summing to 2.1 min.", "r²SCAN+rVV10 single point, 2 runs (6 atoms, 104 k-points, cell with vacuum): 45 to 58 s each on 4 vCPUs (Intel Xeon).", "r²SCAN+rVV10 relaxation in a fixed cell, 4 runs (6 atoms, 104 k-points, cell with vacuum): from 37 s (3 steps) to 82 s (6 steps) on 16 vCPUs (Intel Xeon), summing to 3.8 min.", "r²SCAN+rVV10 single point with band energies (6 atoms, 104 k-points, bands at 146 k-points, cell with vacuum): 50 s on 16 vCPUs (Intel Xeon).", "Together these used 1.9 vCPU-hours."]}}